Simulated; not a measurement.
{"formula": "La4Ti5Si4O22", "space_group": "C2/m", "property": "band gap and magnetic moments under pressure", "method": {"name": "r²SCAN+U (U = 1.4 eV on Ti), from cells of slightly less and more volume with the shape and atoms relaxed, at 0 K", "program": "dft", "known_error": "In our tests of r²SCAN on nine mostly stiff crystals without moments, the gap's dE/d ln V was on average 1.0 eV from the measured one and its dE/dP 7 meV per GPa, though a soft crystal's error per GPa can be many times that, and those tests say nothing of a magnet's slopes."}, "notes": ["The remaining notes are on the crystal's structure and ground state.", "r²SCAN+U can choose the wrong magnetic order, or give one to a crystal that really has none.", "A U can give moments to a compound with one d electron that really has none, as it does the metal SrVO₃, and VO₂, whose ions really pair."], "caution": "The crystal's structure or ground state is in some doubt; see the notes after the results.", "structure": {"cell": {"a": 13.616, "b": 5.727, "c": 11.164, "beta": 100.71}, "sites": [["La", "4i", 0.1432, 0, 0.2585], ["La", "4i", 0.4298, 0, 0.2544], ["Ti", "2a", 0, 0, 0], ["Ti", "2b", 0, 0.5, 0], ["Ti", "2c", 0, 0, 0.5], ["Ti", "4e", 0.25, 0.25, 0], ["Si", "4i", 0.2038, 0, 0.7294], ["Si", "4i", 0.3608, 0, 0.544], ["O", "4i", 0.0901, 0, 0.6584], ["O", "4i", 0.1498, 0, 0.0214], ["O", "4i", 0.2806, 0, 0.6356], ["O", "4i", 0.3116, 0, 0.4031], ["O", "4i", 0.3592, 0, 0.0262], ["O", "8j", 0.0218, 0.2563, 0.1311], ["O", "8j", 0.0709, 0.2683, 0.4131], ["O", "8j", 0.2245, 0.2347, 0.8117]], "relaxed_in": "r²SCAN+U (U = 1.4 eV on Ti)", "starting_structure": "a calculated one from the Materials Project"}, "values": {"gap_slope_with_pressure_meV_per_GPa": -19.3, "gap_slope_with_log_volume_eV": 3.0, "least_direct_gap_slope_with_log_volume_eV": 3.09, "log_moment_slope_with_log_volume": 0.43, "hydrostatic_bulk_modulus_GPa": 155}, "ground_state": {"method": "r²SCAN+U", "program": "dft", "energy_above_hull_meV_per_atom": 0, "band_gap_eV": 0.54, "magnetic_order": "ferrimagnetic", "kind_of_order_is_decided_in_this_method": false}, "notes_on_the_results": {"notes": ["With 2% less and more volume (steps of 0.02 in ln V), and the shape and atoms relaxed, in the same magnetic order, the pressure changes by +3.25 and −2.96 GPa, which is a bulk modulus of 155 GPa. Each 1% of volume changes a by 0.34%, b by 0.38% and c by 0.28%, and the angles too.", "The r²SCAN+U gap changes by −61 meV when squeezed and by +59 meV when stretched, so dE/d ln V is 3.00 eV and dE/dP is −19.3 meV per GPa.", "The least direct gap changes by −58 meV when squeezed and by +66 meV when stretched, so its dE/d ln V is 3.09 eV and its dE/dP is −19.9 meV per GPa.", "The integral of the spin density's size, which is 0.11 μB per atom, changes by −0.88% when squeezed and by +0.85% when stretched, so d ln m/d ln V is 0.43. The net moment doesn't change.", "The remaining notes are on the crystal's structure and ground state.", "The magnetic order is undecided, since the lowest states are too close to rank with confidence."]}, "run_times": {"this_property": ["r²SCAN+U relaxation in a fixed cell, 9 runs (35 atoms, 100 k-points, spin-polarised): from 2.6 min (4 steps) to 5.0 min (6 steps) on 16 vCPUs (AMD EPYC), summing to 38 min.", "r²SCAN+U single point with band energies, 3 runs (35 atoms, 100 k-points, spin-polarised): from 78 s (bands at 31 k-points) to 2.1 min (bands at 42 k-points) on 16 vCPUs, summing to 4.8 min.", "Together these used 11 vCPU-hours."]}}